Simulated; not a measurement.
{"formula": "TiSn6F16", "space_group": "C2/c", "property": "dielectric response", "method": {"name": "r²SCAN perturbation theory for the field, and r²SCAN+rVV10 finite displacements for the vibrations, at 0 K", "program": "dft", "known_error": "In our tests against measurements, in r²SCAN, electronic permittivities under 5, in transition metals' compounds, were typically 10% off (4 crystals), and static ones from 20 to 40 were 16% off (20, mostly measured at room temperature)."}, "notes": ["The indices and the reflectance, at normal incidence, hold well below the gap and above the vibrations, and the polarisability is by Clausius and Mossotti's relation. A single permittivity is a mean over directions, and the single index and the reflectance follow from the mean electronic permittivity. The principal indices are listed lowest first, and the birefringence is their spread.", "Tensors have x along a and y in the plane of a and b, and a Born tensor is that of the atom at its site's listed position, with a row for each direction of the field. An element's sites are numbered in the structure's order.", "The listed frequencies are harmonic, at Γ and transverse, with each degenerate set given once. Stability away from Γ wasn't calculated.", "The values leave out spin–orbit coupling.", "The remaining notes are on the crystal's structure and ground state.", "The gap of a halide in r²SCAN+rVV10 is typically 25 to 35% too narrow, by our tests."], "caution": "Some of these results are doubtful; see the notes after them.", "values": {"static_permittivity": 22.2, "electronic_permittivity": 3.28, "ionic_permittivity": 18.9, "refractive_index": 1.81, "principal_refractive_indices": [1.786, 1.801, 1.843], "birefringence": 0.057, "reflectance_below_the_gap": 0.083, "electronic_polarisability_Å3_per_formula_unit": 37.9, "static_permittivity_tensor": [[16.5, 0, 0.3], [0, 23.2, 0], [0.3, 0, 26.9]], "electronic_permittivity_tensor": [[3.25, 0, 0.04], [0, 3.19, 0], [0.04, 0, 3.39]], "born_charges_e": [{"site": "Ti", "mean": 5.28, "tensor": [[5.19, 0, -0.21], [0, 5.26, 0], [0.1, 0, 5.37]]}, {"site": "Sn1", "mean": 3.16, "tensor": [[2.96, 0.11, 0.02], [0.02, 3.23, -0.24], [0.04, -0.16, 3.28]]}, {"site": "Sn2", "mean": 3.01, "tensor": [[2.98, -0.07, 0.07], [-0.14, 3.02, 0.11], [-0.02, -0.01, 3.03]]}, {"site": "Sn3", "mean": 3.24, "tensor": [[3.27, -0.01, 0.38], [-0.01, 3.04, 0.11], [0.32, 0.07, 3.41]]}, {"site": "F1", "mean": -1.56, "tensor": [[-1.16, 0.15, 0.78], [0.1, -0.95, 0.18], [0.71, 0.22, -2.55]]}, {"site": "F2", "mean": -1.51, "tensor": [[-1.56, -0.74, -0.17], [-0.72, -2.0, -0.45], [-0.12, -0.46, -0.96]]}, {"site": "F3", "mean": -1.47, "tensor": [[-1.27, -0.64, -0.34], [-0.66, -1.94, -0.46], [-0.39, -0.47, -1.18]]}, {"site": "F4", "mean": -1.51, "tensor": [[-1.36, -0.19, -1.03], [-0.36, -1.36, -0.39], [-1.11, -0.29, -1.81]]}, {"site": "F5", "mean": -1.53, "tensor": [[-1.62, -0.59, 0.83], [-0.52, -1.43, 0.39], [0.94, 0.48, -1.54]]}, {"site": "F6", "mean": -1.54, "tensor": [[-1.54, 0.44, -0.07], [0.43, -2.01, 0.48], [-0.04, 0.52, -1.08]]}, {"site": "F7", "mean": -1.46, "tensor": [[-1.51, 0.09, -1.23], [0.1, -0.94, 0.05], [-1.29, 0.07, -1.91]]}, {"site": "F8", "mean": -1.49, "tensor": [[-1.78, 0.45, 0.87], [0.16, -1.3, -0.22], [0.91, -0.41, -1.37]]}], "infrared_active_frequencies_cm-1": [35, 42, 47, 48, 51, 55, 66, 67, 69, 74, 74, 80, 81, 94, 94, 102, 107, 108, 115, 117, 117, 123, 134, 135, 139, 147, 150, 152, 166, 168, 171, 187, 187, 193, 202, 222, 230, 239, 247, 251, 256, 257, 264, 270, 273, 282, 285, 294, 300, 308, 325, 332, 347, 357, 362, 385, 387, 442, 454, 458, 467, 495, 527, 543, 582, 604], "permittivity_that_each_adds": [0.43, 2.08, 0.0, 0.8, 2.48, 0.89, 1.11, 1.92, 0.81, 1.3, 0.03, 0.09, 0.37, 0.63, 0.73, 0.01, 0.21, 0.0, 0.07, 0.02, 0.2, 0.07, 0.05, 0.0, 0.0, 0.0, 0.0, 0.01, 0.0, 0.76, 0.02, 0.2, 0.0, 0.44, 0.04, 0.41, 0.02, 0.16, 0.0, 0.07, 0.09, 0.03, 0.01, 0.08, 0.25, 0.0, 0.0, 0.07, 0.45, 0.04, 0.01, 0.37, 0.05, 0.1, 0.03, 0.44, 0.06, 0.0, 0.0, 0.01, 0.0, 0.0, 0.18, 0.17, 0.07, 0.0], "other_optical_frequencies_cm-1": [14, 24, 34, 43, 43, 52, 52, 53, 56, 61, 66, 68, 70, 79, 80, 83, 92, 95, 103, 107, 112, 112, 114, 117, 125, 139, 140, 146, 148, 148, 155, 172, 173, 185, 186, 195, 199, 209, 211, 234, 241, 251, 252, 261, 262, 274, 277, 277, 285, 285, 299, 305, 325, 333, 342, 345, 351, 358, 385, 409, 424, 435, 453, 465, 474, 544, 547, 587, 604], "highest_polar_longitudinal_frequency_cm-1": 615}, "structure": {"cell": {"a": 17.811, "b": 7.586, "c": 10.885, "beta": 90.97}, "sites": [["Ti", "4e", 0, 0.1709, 0.25], ["Sn", "8f", 0.0702, 0.331, 0.8929], ["Sn", "8f", 0.1437, 0.1048, 0.5295], ["Sn", "8f", 0.2073, 0.4103, 0.179], ["F", "8f", 0.0419, 0.1671, 0.093], ["F", "8f", 0.068, 0.346, 0.3008], ["F", "8f", 0.069, 0.0023, 0.797], ["F", "8f", 0.1307, 0.4947, 0.0116], ["F", "8f", 0.1504, 0.3594, 0.7504], ["F", "8f", 0.1607, 0.1593, 0.9541], ["F", "8f", 0.2202, 0.0068, 0.6575], ["F", "8f", 0.235, 0.1319, 0.4053]], "relaxed_in": "r²SCAN+rVV10", "starting_structure": "a calculated one from the Materials Project"}, "ground_state": {"method": "r²SCAN+rVV10", "program": "dft", "energy_above_hull_meV_per_atom": 0, "magnetic_order": "none"}, "notes_on_the_results": {"notes": ["Light that passes straight through the layers has indices of 1.786 and 1.840, which differ by 0.054.", "For a field straight across the layers the static permittivity is 16.5. Of the 18.9 that the ions add to the mean permittivity, 2.48 comes from the vibration at 51 cm⁻¹ (kinetic energy 68% Sn and 29% F), 2.08 from that at 42 cm⁻¹ (73% Sn and 25% F) and 1.92 from that at 67 cm⁻¹ (60% F, 28% Sn and 12% Ti). The lowest vibration that adds 0.1 or more is at 35 cm⁻¹ (82% F and 18% Sn), and adds 0.43. The polar vibrations' mean frequency, weighted by what each adds and taken over inverse squares, is 64 cm⁻¹.", "The lowest optical vibration's kinetic energy is 51% Sn and 49% F, and the highest one's 99% F.", "The lowest frequency is too near zero to tell whether the crystal would distort, since for such a vibration a real one under 20 cm⁻¹ can't be told from an imaginary one.", "The structure's symmetry forbids piezoelectricity."]}, "run_times": {"this_property": ["r²SCAN+rVV10 finite-difference Γ-point phonons with their ground state (46 atoms, 24 k-points): 25 min on 16 vCPUs (Intel Xeon).", "r²SCAN DFPT permittivity and Born charges with their ground state (46 atoms, 24 k-points, further k-points of its own for the field's response): 98 s on 16 vCPUs (AMD EPYC).", "Together these used 7.1 vCPU-hours."]}}